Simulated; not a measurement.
{"formula": "SiSeBr", "space_group": "P2/m", "property": "band gap", "method": {"name": "HSE06, without phonons or spin–orbit coupling, but for the values that name the coupling", "program": "dft", "known_error": "In our tests on 150 semiconductors to which it gave 1 to 4 eV, HSE06 missed the measured gap by 0.3 eV on average, and was up to about 1 eV too narrow in ionic ones."}, "notes": ["Coordinates of k are in the reciprocal axes of the conventional cell."], "caution": "The crystal's structure or ground state is in some doubt; see the notes after the results.", "structure": {"cell": {"a": 6.745, "b": 3.543, "c": 7.561, "beta": 107.8}, "sites": [["Si", "2m", 0.0427, 0, 0.1615], ["Se", "2n", 0.2549, 0.5, 0.2883], ["Br", "2m", 0.2524, 0, 0.7693]], "relaxed_in": "r²SCAN+rVV10", "starting_structure": "a calculated one from the Alexandria database"}, "values": {"band_gap_eV": 2.78, "gap_type": "indirect", "valence_top_at": "zone-boundary point k = (0, 0, 0.5)", "conduction_bottom_at": "zone-boundary point k = (0.5, 0.5, 0)", "least_direct_gap_eV": 2.91, "least_direct_gap_at": "zone-boundary point k = (0, 0, 0.5)", "band_gap_with_spin_orbit_eV": 2.77}, "ground_state": {"method": "r²SCAN+rVV10", "program": "dft", "energy_above_hull_meV_per_atom": 25, "band_gap_eV": 2.24, "magnetic_order": "none"}, "notes_on_the_results": {"notes": ["The gap with spin–orbit coupling is HSE06's, less the 0.01 eV that the coupling takes from the gap in r²SCAN on this structure.", "The remaining notes are on the crystal's structure and ground state.", "The crystal's relaxation began in space group P-1 with 6 atoms in the primitive cell, and ended within 0.03 Å of the higher symmetry of space group P2/m.", "Started from a learned potential's guess instead, DFT relaxes the crystal into another form, with space group P2/m and 28.33 Å³ per atom, which is 3 meV per atom lower."]}, "run_times": {"this_property": ["HSE06 single point with band energies (6 atoms, 63 k-points, bands at 5 k-points): 10 s on 16 vCPUs (Intel Xeon).", "r²SCAN single point, 2 runs (6 atoms): 9 s (60 k-points) and 26 s (240 k-points) on 4 vCPUs (Intel Xeon).", "r²SCAN single point with band energies (6 atoms, 60 k-points, bands at 200 k-points): 13 s on 16 vCPUs (Intel Xeon).", "r²SCAN single point with band energies (6 atoms, 60 k-points, bands at 59 k-points): 6 s on 4 vCPUs (Intel Xeon).", "r²SCAN+SOC single point with band energies (6 atoms, 60 k-points, with a search for the band edges over many further k-points): 10 s on 16 vCPUs (Intel Xeon).", "Together these used 12 vCPU-minutes.", "Of these, the runs added for a study of the band edges with spin–orbit coupling (methods run: r²SCAN, r²SCAN+SOC) used 8.9 vCPU-minutes.", "A calculation may also rest on runs that weren't added for it."]}}